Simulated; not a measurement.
{"formula": "Ba2GdO4", "space_group": "I4/mmm", "property": "optical response and colour of a metal", "method": {"name": "r²SCAN", "program": "dft", "known_error": "In our tests on 21 metals, its reflectance near 633 nm missed the measured one by 4 percentage points in the median, but by 19 to 28 in copper, TiN and AuAl₂, and in an earlier test by 38 in VN."}, "notes": ["The spectrum is that of independent particles, without local fields or spin–orbit coupling. The free electrons' damping isn't calculated, but taken as 0.1 eV. The transitions between bands are smeared by 0.1 eV, and their lifetimes, which would smooth peaks and dips, are left out.", "A reflectance is a flat surface's at normal incidence, and the colour is that of its mirror reflection in daylight. They and ε are means over polarisations. The film is free-standing and has that mean ε, and the sunlight is AM1.5G. The sphere is far smaller than the wavelength, and a value for a range is a mean over photon energy. The dip is the lowest clear local minimum from 390 to 750 nm, and its place is only rough.", "These are the figures of the magnetic order that is given, and can change much with that order. The plasma energy and colour can be far off if the moments are false. r²SCAN misplaces the f levels of Gd, so the transitions from or to them are unreliable.", "The lowest plasmon is taken as the first energy at which ε₁ rises through zero with an ε₂ under 2, or under 5 if that zero is sharp. The strongest peak of energy loss can lie far higher.", "The remaining notes are on the crystal's structure and ground state.", "Without a U, r²SCAN can turn an insulating oxide or halide with moments into a metal.", "r²SCAN can choose the wrong magnetic order in a metal."], "values": {"unscreened_plasma_energy_of_free_electrons_eV": 2.27, "least_unscreened_plasma_energy_over_polarisations_eV": 1.14, "polarisation_of_plasmon_and_onset": "across c", "lowest_plasmon_eV": 1.46, "interband_onset_eV": null, "width_of_clear_window_above_plasmon_eV": 0.16, "reflectance_percent": {"450 nm": 4, "550 nm": 31, "633 nm": 29, "650 nm": 29}, "permittivity_at_633_nm": {"ε1": -1.5, "ε2": 0.91}, "dip_in_reflectance": {"wavelength_nm": 490, "reflectance_percent": 3}, "interband_ε2": {"0.5 eV": 0.76, "0.75 eV": 2.7, "1 eV": 3.9, "1.25 eV": 1.9, "1.5 eV": 5.0, "2 eV": 0.58, "3 eV": 0.14, "5 eV": 0.25}, "plasmonic_quality_−ε1/ε2_at_633_nm": 1.6, "colour_CIELAB": {"L*": 57, "a*": 1, "b*": 55, "C*": 55}, "sunlight_absorbed_by_an_opaque_piece_percent": 68, "daylight_through_a_10_nm_film_percent": 96, "width_of_hyperbolic_range_eV": 0.6, "absorption_of_a_small_sphere_in_water_um2_per_um3": {"400 to 700 nm": 10, "700 to 1350 nm": 20}, "mean_interband_ε2_from_800_to_2500_nm": 2.8}, "structure": {"cell": {"a": 4.391, "c": 13.448}, "sites": [["Ba", "4e", 0, 0, 0.3551], ["Gd", "2a", 0, 0, 0], ["O", "4c", 0, 0.5, 0], ["O", "4e", 0, 0, 0.1676]], "relaxed_in": "r²SCAN", "starting_structure": "a calculated one from the Alexandria database"}, "ground_state": {"method": "r²SCAN", "program": "dft", "energy_above_hull_meV_per_atom": 86, "magnetic_order": "ferromagnetic"}, "notes_on_the_results": {"notes": ["The free electrons' plasma energy is 2.27 eV (2.7 across c and 1.1 along c). The plasmon is given for light polarised across c, where the crystal conducts best. With the transitions between bands, the lowest plasmon lies at 1.46 eV, where that polarisation's ε₁ rises through zero and ε₂, with the free electrons' part, is 0.79. By axis, the lowest plasmons are: 1.46 eV across c and 2.36 eV (a zero at 0.35 eV is too damped) along c.", "Up to 8 eV, the mean ε₂ of the transitions between bands has local peaks of 4.6 at 1.1 eV and 8.7 at 1.6 eV. For light polarised across c, the ε₂ of the transitions between bands is already over 1 at 0.3 eV, the lowest energy that is looked at, so no onset is given. But it falls under 1 higher up. Counting only energies below 5 eV, it stays there longest from 1.78 eV, and that stretch ends at 5.25 eV. It stays under 1 from the plasmon up to 1.62 eV, which is a clear window of 0.16 eV.", "At 633 nm, by axis, ε is 1.0 + 0.56i across c and −6.5 + 1.6i along c. Depending on the polarisation, it reflects 2% across c and 85% along c, a contrast of 83 points.", "Between 0.5 and 5 eV, a small sphere of it in water absorbs with its most prominent peak at 2.07 eV, where its cross-section for each volume is 134 μm² per μm³ and ε is −3.4 + 0.52i for the polarisation that absorbs most. The sphere's plasmon needs ε₁ near −3.5 and a small ε₂.", "From 0.41 eV to 1.01 eV the crystal is hyperbolic: ε₁ is negative for one polarisation and positive for another, and in both larger in size than ε₂. The loss matters least at 0.54 eV, where ε is −22 + 5.1i across c and 8.2 + 2.3i along c. Its lower end is set by the positive ε₁, and just beyond it ε is 2.8 + 2.8i along c. Its upper end is set by the positive ε₁, and just beyond it ε is 11 + 11i along c. The next widest such range is from 1.88 to 2.35 eV."]}, "run_times": {"this_property": ["r²SCAN single point with independent-particle optics (7 atoms, 784 k-points, 61 empty bands, spin-polarised): 34 min on 4 vCPUs (AMD EPYC)."]}}